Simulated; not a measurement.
{"formula": "Zr6Ni2N", "space_group": "C2/m", "property": "Bader charges", "method": {"name": "r²SCAN, with Bader's analysis of the density", "program": "our DFT code", "known_error": "In our tests on over 100 crystals, our DFT code's and VASP's mean charges of an element differed by 0.01 e in the median, and by about 0.3 e at most, in perchlorates, where our DFT code's match a calculation with all the electrons."}, "notes": ["Sites are numbered by element in the order of the structure's list, and are given only where an element's atoms differ by 0.05 e or more.", "A Bader charge is not an oxidation state: in a salt it's usually smaller, and in an alloy it also counts how the atoms share the space.", "Our own script averages the atoms' charges, and gives any maximum of the density on a bond between two like atoms of a non-metal or metalloid to those atoms.", "Electrons between the atoms, as in an electride, count as an atom's unless the density has a maximum there."], "values": {"mean_charges_e": {"Zr": 0.99, "Ni": -1.99, "N": -1.96}, "charges_of_unlike_sites_e": {"Zr1": 1.0, "Zr2": 0.65, "Zr3": 1.33}, "mean_basin_volumes_Å3": {"Zr": 17.8, "Ni": 21.5, "N": 12.2}}, "structure": {"cell": {"a": 10.954, "b": 3.307, "c": 8.948, "beta": 92.18}, "sites": [["Zr", "4i", 0.0728, 0, 0.2433], ["Zr", "4i", 0.3635, 0, 0.44], ["Zr", "4i", 0.3699, 0, 0.0587], ["Ni", "4i", 0.2376, 0, 0.7498], ["N", "2a", 0, 0, 0]], "relaxed_in": "r²SCAN", "starting_structure": "a calculated one from the Alexandria database"}, "ground_state": {"method": "r²SCAN", "program": "our DFT code", "energy_above_hull_meV_per_atom": 11, "magnetic_order": "none"}, "run_times": {"this_property": ["Our DFT code, r²SCAN single point with Bader charges (9 atoms, 600 k-points): 11 s on 16 vCPUs (AMD EPYC)."]}}